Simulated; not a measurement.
{"step": "HF* → F* + H*", "covered_by": "F*, 12 in the cell, or 11.7 a nm²", "face": "IrAl(110)", "about": "Part of a network of reactions for the thermal atomic layer deposition of IrAl on itself. The slab was cut from the crystal at rev-vdW-DF2's lattice (a = 3.006 Å), and is 6.5 Å thick, with its lowest 50% of atoms held and Al and Ir outermost. In rev-vdW-DF2 it had the lowest surface energy, by only 1 to 3%, of 8 endings of 5 low-index faces that aren't polar, each in its smallest cell, at chemical potentials midway between those of the film's equilibria with its two neighbouring solids. In rev-vdW-DF2's tests of this slab with Cl, CO and an adatom, a finer k-mesh than the energies' moved an energy of adsorption by up to 0.04 eV (2.2%), a wider cell (where the site was the same) by 0.02 eV (1.0%), and more held layers by 0.08 eV (4.1%), where the percentages are of those energies' mean size.", "method": "Plane-wave PAW DFT in our DFT code. rev-vdW-DF2 made the structures and vibrations, from starts that learned potentials proposed, and r²SCAN+rVV10, optB88-vdW and RPBE are single points on those structures. optB88-vdW is close kin to rev-vdW-DF2, so their agreement shows little. RPBE has no dispersion, so it binds large fragments too weakly, to the slab and to each other. A star marks what is adsorbed. Energies are electronic, with no zero-point energy unless they say so. PET-MAD ran with D3 dispersion. The slab is Al32Ir32, with its lowest 32 atoms held, in a cell of 1.02 nm² by 22.5 Å, with a dipole correction. Its k-mesh is 2×2 shifted for structures and 3×3 for energies, which are extrapolated from a Gaussian smearing of 0.2 eV. Each energy had a search for lower electronic states. rev-vdW-DF2's also tested for a magnet, and the other methods have spin only where it found one. In a bond or a structure the slab's atoms are marked (s) and the layer's (l), and z is from the slab's highest atom under the layer alone. Atoms count as bonded within 1.22 times the sum of their covalent radii plus 0.1 Å, and hollows of different stacking aren't told apart. Wavenumbers are with the slab held still, so by the reduced mass the stretch of a bond to one of its atoms is too low, by up to about half where that atom is much the lighter. The layer is held still too, so the stretch of a heavy atom's bond to one of its light atoms can be several times too low. The layer's copies are spectators, and whatever the equation names is added to them. Every structure has that same count, which stay whole on the slab but are arranged anew, and its energy is taken against the layer alone, as its own search arranged it, which needn't be the lowest way. What is added can squeeze the spectators into the rest of a small cell, which can cost more than on a wide face at this coverage. Only a metal atom that is added, bare or in a complex, may bond to spectators, and not if one of its ligands is their like. Any other bond to one counts as another species, and so as another step. Whether such a layer would form, or last at a process's temperature, isn't tested here. Each reactant and product is at its lowest found, in a cell of its own with the whole layer.", "the_layer_alone_in_rev-vdW-DF2": {"copies_by_their_bonds": {"F to 1 Al": 4, "F to 1 Al and 1 Ir": 4, "F to 2 Al": 3, "F to 2 Al and 1 Ir": 1}, "it_rebuilds_the_face": "It moves atoms of the slab by up to about 1.8 Å."}, "search": "The learned potential PET-MAD began 18 scans and 40 guesses with the bonds half made, tried tops in 80 further arrangements of the spectators, and refined the lowest. A further search put DFT's top on the clean face among the spectators. DFT tried only the lowest few paths, and a lower one may exist. Moves between sites, of the spectators too, are taken to be faster than the step.", "known_errors": ["Against 15 barriers of small molecules on Ru, Rh, Ir and NiAl, derived from measurements (three are those of functionals that match molecular beams, one of them RPBE), the mean absolute error was 0.41 eV (46% of the mean size) in rev-vdW-DF2, 0.50 (55%) in r²SCAN+rVV10, 0.35 (39%) in optB88-vdW and 0.16 (18%) in RPBE. On average rev-vdW-DF2 put the 7 from the gas 0.56 eV (77%) too low, the 5 splittings on the surface 0.29 eV (31%) too low and the 3 recombinations 0.28 eV (22%) too high. In rev-vdW-DF2, 29 differences between them of over 0.2 eV (0.87 on average) were 58% off, and 86% had the right sign. So rev-vdW-DF2 missed our pass mark (0.2 eV and 25%, with differences under 50% off and 85% right in sign). RPBE met it. Trends between faces are barely tested. No measured case had a halogen, a precursor or a large ligand, or was on Mo or a silicide.", "That check is of clean faces. Among spectators only two values were checked, water's binding among O on Ru and CO's barrier to burning among O on Rh (with 0.44 of a layer, against the measured 0.5), and the mean absolute error was 0.18 eV (20% of the mean size) in rev-vdW-DF2, 0.33 (37%) in r²SCAN+rVV10, 0.18 (21%) in optB88-vdW and 0.27 (30%) in RPBE. These are too few for a pass.", "A lower arrangement may exist. A fragment that is no step's reactant has seldom had such a start.", "Of 161 random states and tops on covered faces, a search twice as long from another seed found one lower by over 0.1 eV for 29 (18%), by 1.12 eV at most, and only a higher one for 25. It found one for 1 of the 2 that had none.", "In 14 random cases with no spin in the narrower cells, VASP's r²SCAN+rVV10 gave the saddles' heights over their two ends within 0.008 eV of this program's on average (1.0% of their mean size), and 0.04 eV at worst."], "outcome": "The top is a saddle that was converged on DFT's forces, with a negative curvature along its mode. DFT relaxations from its two sides gave the structures before and after it. Those could stop at 0.05 eV/Å, so either may be a shelf and no true minimum.", "top_above_the_reactants_eV": {"covered": {"rev-vdW-DF2": 0.64, "r²SCAN+rVV10": 0.52, "optB88-vdW": 0.75, "RPBE": 0.71, "range": "0.23 eV, 35% of their mean size (0.23 eV without RPBE)"}, "clean": {"rev-vdW-DF2": 0.03, "r²SCAN+rVV10": 0.03, "optB88-vdW": 0.03, "RPBE": 0.08}}, "top_above_the_free_molecule_eV": {"covered": {"r²SCAN+rVV10": -0.27, "optB88-vdW": 0.09, "RPBE": 0.58, "signs": "differ"}, "clean": {"rev-vdW-DF2": -0.25, "r²SCAN+rVV10": -0.28, "optB88-vdW": -0.26, "RPBE": 0.08}}, "top_above_the_products_eV": {"covered": {"rev-vdW-DF2": 1.41, "r²SCAN+rVV10": 1.75, "optB88-vdW": 1.53, "RPBE": 1.36, "range": "0.39 eV, 26% of their mean size (0.34 eV without RPBE)"}, "clean": {"rev-vdW-DF2": 1.01, "r²SCAN+rVV10": 1.06, "optB88-vdW": 1.11, "RPBE": 1.02}}, "reaction_energy_eV": {"covered": {"rev-vdW-DF2": -0.77, "r²SCAN+rVV10": -1.24, "optB88-vdW": -0.78, "RPBE": -0.64, "range": "0.60 eV, 70% of their mean size (0.47 eV without RPBE)", "signs": "agree"}, "clean": {"rev-vdW-DF2": -0.98, "r²SCAN+rVV10": -1.03, "optB88-vdW": -1.08, "RPBE": -0.94}}, "rise_of_the_top_from_the_clean_face_eV": {"optB88-vdW": 0.35, "RPBE": 0.51, "signs": "too near zero to tell"}, "rates": {"about": "By transition-state theory, at kT/h over the highest in free energy of the top and the two sides, with no tunnelling, diffusion or count of equivalent paths. Where two fragments meet, a constant is per site, and is to be multiplied by both coverages. The adsorbate's atoms vibrate harmonically on a rigid slab, with imaginary modes and those under 50 cm⁻¹ raised to that, which understates the entropy of what is loosely bound. They leave out the layer's own vibrations and the entropy of its arrangements.", "°C": [200, 300, 400], "forward": {"rev-vdW-DF2_zero_point_change_to_the_top_eV": -0.14, "rev-vdW-DF2_prefactor_over_the_top_at_300_°C_per_s": "1.3e+13", "log10_rate_constant_per_s": {"rev-vdW-DF2": [7.7, 8.7, 9.4], "r²SCAN+rVV10": [9.0, 9.8, 10.3], "optB88-vdW": [6.5, 7.7, 8.6], "RPBE": [6.9, 8.0, 8.9], "range": [2.5, 2.1, 1.7], "range_without_RPBE": [2.5, 2.1, 1.7]}}, "backward": {"rev-vdW-DF2_zero_point_change_to_the_top_eV": -0.05, "rev-vdW-DF2_prefactor_over_the_top_at_300_°C_per_s": "8.7e+12", "log10_rate_constant_per_s": {"rev-vdW-DF2": [-1.6, 1.0, 2.8], "r²SCAN+rVV10": [-5.2, -2.0, 0.2], "optB88-vdW": [-2.8, -0.1, 1.9], "RPBE": [-1.0, 1.5, 3.2], "range": [4.2, 3.5, 3.0], "range_without_RPBE": [3.6, 3.0, 2.6]}}, "from_the_gas": {"about": "Of an ideal gas that is trapped at every collision, and then either leaves or takes this step, on 15 sites a nm². It assumes a free way to where the path begins, which may be a ready hole in the layer, so the real chance may be orders of magnitude lower.", "collisions_per_site_and_s_at_10_Pa": [18000.0, 16000.0, 15000.0], "log10_chance_per_collision_if_the_way_in_is_free": {"rev-vdW-DF2": [-2.1, -2.2, -2.2], "r²SCAN+rVV10": [-0.1, -0.2, -0.4], "optB88-vdW": [-3.0, -2.9, -2.8], "RPBE": [-8.3, -7.3, -6.5], "range": [8.2, 7.1, 6.1], "range_without_RPBE": [2.9, 2.7, 2.4]}}}, "in_rev-vdW-DF2": {"apart": {"HF*": "F to 1 Al", "F*": "F to 2 Al", "H*": "H to 1 Ir"}, "along_the_path": {"before": {"eV_against_the_top_on_the_structures_mesh": -0.59, "parting_F1–H2_Å": 1.07, "bonded": "F to 1 Al"}, "top": {"eV_against_the_top_on_the_structures_mesh": 0.0, "parting_F1–H2_Å": 1.11, "bonded": "F to 1 Al"}, "after": {"eV_against_the_top_on_the_structures_mesh": -0.99, "parting_F1–H2_Å": 2.72, "bonded": "F to 1 Al; H to 1 Ir"}}, "at_the_top": {"bonds_to_the_slab_Å": {"F1–Al(s)": [1.91]}, "own_bonds_Å": {"F1–H2": 1.11}, "bader_charge_e": -0.28, "bader_charges_e": {"F1": -0.76, "H2": 0.48}, "work_function_eV": {"the_layer_alone": 7.13, "with_it": 6.99}, "wavenumbers_cm-1": "514i 141 231 545 695 1470", "to_the_nearest_spectators_Å": ["F1–F(l) 2.62", "H2–F(l) 2.62", "F1–F(l) 3.18"], "structure_Å": "F1 0.00 0.00 0.63; H2 0.99 -0.12 0.15; Al(s) -0.72 -0.43 -1.08; F(l) -1.98 -1.50 -0.20; F(l) 2.03 -2.04 1.59; F(l) 0.86 2.96 -0.17"}}, "doubts": ["The barrier to getting through the layer from the gas has no estimate here, and may be what limits this step.", "Some of these results are doubtful; see the notes after them."], "notes_on_the_results": {"doubts": ["HF*, with the layer, moves an atom of the slab by about 1.8 Å, so it doesn't simply lie on the face as that was cut.", "F*, with the layer, moves an atom of the slab by about 1.93 Å, so it doesn't simply lie on the face as that was cut.", "In rev-vdW-DF2 2 of 5 starts of F* didn't stay as they were. The lowest of those moved an atom of the surface by 2.4 Å, 0.20 eV below the given state, which may be short-lived.", "H*, with the layer, moves an atom of the slab by about 1.97 Å, so it doesn't simply lie on the face as that was cut.", "The top, with the layer, moves an atom of the slab by about 2.06 Å, so it doesn't simply lie on the face as that was cut."]}, "run_times": ["a search for a fragment's layers with the learned potential PET-MAD (84 atoms): 1,885 s on 16 vCPUs (AMD EPYC).", "anneals by molecular dynamics, and relaxations with a learned potential, and not DFT (76 atoms): 92 s on one shared H100.", "relaxations with a learned potential, and not DFT (76 atoms): 2 s on one shared H100.", "rev-vdW-DF2 relaxation of a slab in our DFT code, 5 runs (76 atoms): 77 to 139 s each on 16 vCPUs (AMD EPYC).", "rev-vdW-DF2 single point on a slab in our DFT code, with a search for lower electronic states, 3 runs (76 to 78 atoms): 18 to 402 s each on 16 vCPUs (AMD EPYC, Intel Xeon).", "a search for a fragment's poses with the learned potential PET-MAD (66 atoms): 208 s on 16 vCPUs (Intel Xeon).", "a search for a step's saddles with the learned potential PET-MAD, 3 runs (66 to 78 atoms): 1,043 to 1,753 s each on 16 vCPUs (AMD EPYC, Intel Xeon).", "a search for a fragment's poses among spectators with the learned potential PET-MAD (78 atoms): 736 s on 16 vCPUs (AMD EPYC).", "rev-vdW-DF2 search for a saddle and its ends in our DFT code, with the learned potential PET-MAD choosing the steps, 3 runs (78 atoms): 369 to 2,244 s each on 16 vCPUs (AMD EPYC, Intel Xeon).", "r²SCAN+rVV10 single point on a slab in our DFT code, with a search for lower electronic states, 2 runs (76 to 78 atoms): 80 to 188 s each on 16 vCPUs (AMD EPYC, Intel Xeon).", "optB88-vdW single point on a slab in our DFT code, with a search for lower electronic states, 2 runs (76 to 78 atoms): 39 to 50 s each on 16 vCPUs (AMD EPYC).", "RPBE single point on a slab in our DFT code, with a search for lower electronic states, 2 runs (76 to 78 atoms): 22 to 39 s each on 16 vCPUs (AMD EPYC).", "rev-vdW-DF2 force constants of an adsorbate by finite differences in our DFT code (78 atoms): 153 s on 16 vCPUs (Intel Xeon)."]}